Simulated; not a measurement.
{"formula": "V4O7F5", "space_group": "P1", "property": "magnetic ground state among collinear orders", "method": {"name": "r²SCAN+U (U = 1 eV on V)", "program": "dft", "known_error": "On oxides and halides with a U in our tests, it told rightly whether a magnet has a net moment or is an antiferromagnet in 158 of 184, missed measured ordered moments by 0.3 μB on average, and gave an order to 10 of 11 that really have none. Its competing phases and elements may have used one too. Put on one zero, their energies agreed within 0.13 meV per atom in nine of ten, but about one magnetic run in fifty ended in another state."}, "notes": ["The moments are spins alone, and a site's is that within a sphere whose radius is about 0.4 of its atom's shortest bond.", "A label such as V2 counts that element's sites, in the structure's order.", "A U can give moments to a compound with one d electron that really has none, as it does the metal SrVO₃, and VO₂, whose ions really pair."], "caution": "Some of these results are doubtful; see the notes after them.", "structure": {"cell": {"a": 5.186, "b": 5.2, "c": 8.892, "alpha": 105.43, "beta": 90.92, "gamma": 119.62}, "sites": [["V", "1a", 0, 0, 0], ["V", "1a", 0.1694, 0.4792, 0.7597], ["V", "1a", 0.4871, 0.9895, 0.4956], ["V", "1a", 0.7583, 0.4908, 0.2599], ["O", "1a", 0.1111, 0.7479, 0.9415], ["O", "1a", 0.1046, 0.7447, 0.3668], ["O", "1a", 0.1527, 0.232, 0.8924], ["O", "1a", 0.6039, 0.7534, 0.4329], ["O", "1a", 0.6355, 0.2365, 0.3873], ["O", "1a", 0.8116, 0.2662, 0.6783], ["O", "1a", 0.8042, 0.2651, 0.1125], ["F", "1a", 0.2792, 0.7938, 0.6567], ["F", "1a", 0.2887, 0.2522, 0.1841], ["F", "1a", 0.3189, 0.2859, 0.609], ["F", "1a", 0.6209, 0.7589, 0.8707], ["F", "1a", 0.7494, 0.7547, 0.1523]], "relaxed_in": "r²SCAN+U (U = 1 eV on V)", "starting_structure": "a calculated one from the Materials Project"}, "values": {"magnetic_order": "antiferromagnetic", "kind_of_order_is_decided_in_this_method": true, "net_moment_μB_per_formula_unit": 0.0, "site_moments_μB": {"V2": [0.69, -0.69], "O3": [0.03, -0.03], "O6": [0.1, -0.1]}, "list_of_orders": [{"order": "the ground state's order (spins opposed in half of the V2–V2 pairs at 5.19 Å, all at 5.22 Å and none at 8.89 Å)", "energy_meV_per_magnetic_atom": -2.8}, {"order": "spins opposed in half of the V2–V2 pairs at 5.19 Å, all at 5.22 Å and all at 8.89 Å", "energy_meV_per_magnetic_atom": -2.8}, {"order": "spins opposed in all of the V2–V2 pairs at 5.19 Å, none at 5.22 Å and none at 8.89 Å", "energy_meV_per_magnetic_atom": -2.7}, {"order": "spins opposed in all of the V2–V2 pairs at 5.19 Å, none at 5.22 Å and all at 8.89 Å", "energy_meV_per_magnetic_atom": -2.7}, {"order": "parallel spins", "energy_meV_per_magnetic_atom": 0}]}, "ground_state": {"method": "r²SCAN+U", "program": "dft", "energy_above_hull_meV_per_atom": 11}, "notes_on_the_results": {"notes": ["By their coarse meshes of k-points, the list's energies can be several meV off.", "Started from a learned potential's guess instead, DFT relaxes the crystal into another form, with space group P1 and 12.17 Å³ per atom, which is 5 meV per atom lower. That form is antiferromagnetic, with moments of up to 0.69 μB within atomic spheres.", "Spins are opposed in half of the V2–V2 pairs at 5.19 Å and in all at 5.22 Å. The spins form alternating (010) layers, 4.3 Å apart.", "This is the lowest state found from nine collinear starts. The list's distances and energies, per magnetic atom, are from rougher runs with fewer k-points, on the structure relaxed from parallel spins. With the full k-points, and relaxed only where that promised a gain, this state lies 2.8 meV per magnetic atom below parallel spins. Relaxing this order promised next to no gain, so its structure is the one to which the parallel start relaxed. The list leaves out further states, from 0.0 up. The atoms that count as magnetic here are 1/4 of the V.", "The electrons with a U may settle in several states, and this is the lowest that a search found in this cell."]}}